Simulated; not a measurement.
{"title": "Si dissolved in AuAl₂", "series": ["Guests in AuAl₂, on the Al site", "Guests in AuAl₂, on the Au site", "Si in intermetallic compounds, on a host atom's site"], "method": "Plane-wave PAW DFT in our DFT code, in a neutral periodic cell of the ideal crystal, of fixed size, at 0 K, with no zero-point energy or spin–orbit coupling. The learned potential PET-MAD-S 1.6 proposed starting structures, and gives none of the values. r²SCAN relaxed them with quicker settings: a 2×2×2 k-mesh, a smearing of 0.2 eV, coarser grids, larger cores for a host's late metals, and plane waves that fade out around 390 eV. r²SCAN's energies are single points at those structures, on a 6×6×6 mesh (interpolated from a coarser one) with that cutoff at 450 eV and a search for lower electronic and magnetic states, and are extrapolated from a smearing of 0.1 eV to none. PBEsol, RPBE and optB86b-vdW gave single points on the coarse mesh, with spin only where r²SCAN has moments and with those structures stretched to each one's own lattice, and take r²SCAN's correction for the mesh.", "definitions": "A solution energy is that of putting one guest atom in the crystal, and is positive where that costs energy. The guest comes from diamond-cubic Si. A removed host atom goes to a reservoir at either of two limits. Each is where the host meets that pure element (face-centred cubic Au; face-centred cubic Al) or, if that comes first, where the other element's vacancies cost nothing. Each method has its own limits, which are named as in r²SCAN. These are outer bounds, which ignore antisites, the host's other compounds and any that the guest would form. A relaxation volume is by how much the defect would swell a free crystal, from the cell's pressure. The strain energy is roughly what that swelling would take off the solution energy, and hasn't been taken off. A route's highest saddle includes the making of any vacancy, and so is its activation energy in equilibrium, along its easiest direction. Routes and sites that aren't listed aren't compared, and may be lower.", "known_errors": "These solution energies haven't been checked against measurements. In compounds, activation energies were on average 51% off the measured ones, and 9 of 10 were too high. That misses our mark for the values. In tests, a final mesh 1.6 times as dense moved 9 solution energies by 0.03 eV on average (0.9% of their size, and 0.06 eV at most). Cells of twice the size moved 15 solution energies by 0.05 eV on average (1.4% of their size, and 0.19 eV at most). VASP in our DFT code's place moved 9 solution energies by 0.01 eV on average (0.3% of their size, and 0.03 eV at most).", "host": {"name": "AuAl₂", "structure": "fluorite", "space_group": "Fm-3m (225)", "r²SCAN lattice constants, Å": [6.012, 6.012, 6.012], "r²SCAN bulk modulus, GPa": 118, "supercell": "96 sites, at least 12.02 Å from their images", "formation energy, eV per atom": {"r²SCAN": -0.48, "PBEsol": -0.45, "RPBE": -0.42, "optB86b-vdW": -0.44}, "r²SCAN mean Bader charges, e": {"Au": -3.81, "Al": 1.9}, "r²SCAN chemical potentials, in eV from the pure elements'": {"Au-rich": {"Au": 0.0, "Al": -0.73}, "Al-rich": {"Au": -1.45, "Al": 0.0}}}, "sites": {"on the Au site": {"solution energy, eV": {"against pure Au": {"r²SCAN": 1.39, "PBEsol": 1.43, "RPBE": 1.51, "optB86b-vdW": 1.48}, "Au-rich": {"r²SCAN": 1.39, "PBEsol": 1.43, "RPBE": 1.51, "optB86b-vdW": 1.48}, "Al-rich": {"r²SCAN": -0.07, "PBEsol": 0.07, "RPBE": 0.26, "optB86b-vdW": 0.16}}, "agreement": "r²SCAN, PBEsol, RPBE and optB86b-vdW put its value against pure Au from 1.39 to 1.51 eV, a spread of 9% of r²SCAN's value.", "in r²SCAN": {"guest's nearest atoms' distances, Å": {"Al": [2.65, 2.65, 2.65, 2.65, 2.65, 2.65, 2.65, 2.65]}, "guest's Bader charge, e": -2.83, "guest's Bader volume, Å³": 33.9, "guest's moment, μB": 0.0, "relaxation volume, Å³": -1.6, "those distances in the perfect crystal, Å": {"Al": [2.6, 2.6, 2.6, 2.6, 2.6, 2.6, 2.6, 2.6]}, "guest's distance from the site, Å": 0.0, "largest move of a host atom, Å": 0.04, "strain energy of the fixed cell, eV": 0.0, "atoms around the guest (x y z from it, Å)": "Al -1.53 -1.53 1.53; Al -1.53 -1.53 -1.53; Al 1.53 -1.53 1.53; Al 1.53 -1.53 -1.53; Al -1.53 1.53 1.53; Al 1.53 1.53 1.53; Al -1.53 1.53 -1.53; Al 1.53 1.53 -1.53"}}, "on the Al site": {"solution energy, eV": {"against pure Al": {"r²SCAN": 0.93, "PBEsol": 0.75, "RPBE": 0.94, "optB86b-vdW": 0.95}, "Au-rich": {"r²SCAN": 0.21, "PBEsol": 0.07, "RPBE": 0.32, "optB86b-vdW": 0.29}, "Al-rich": {"r²SCAN": 0.93, "PBEsol": 0.75, "RPBE": 0.94, "optB86b-vdW": 0.95}}, "agreement": "r²SCAN, PBEsol, RPBE and optB86b-vdW put its value against pure Al from 0.75 to 0.95 eV, a spread of 22% of r²SCAN's value.", "in r²SCAN": {"guest's nearest atoms' distances, Å": {"Au": [2.56, 2.56, 2.56, 2.56], "Al": [3.03, 3.03, 3.03, 3.03, 3.03, 3.03]}, "guest's Bader charge, e": 0.47, "guest's Bader volume, Å³": 16.4, "guest's moment, μB": 0.0, "relaxation volume, Å³": -2.6, "those distances in the perfect crystal, Å": {"Au": [2.6, 2.6, 2.6, 2.6], "Al": [3.01, 3.01, 3.01, 3.01, 3.01, 3.01]}, "guest's distance from the site, Å": 0.0, "largest move of a host atom, Å": 0.04, "strain energy of the fixed cell, eV": 0.0, "atoms around the guest (x y z from it, Å)": "Au -1.48 -1.48 1.48; Au 1.48 1.48 1.48; Au 1.48 -1.48 -1.48; Au -1.48 1.48 -1.48; Al 0.00 -3.03 0.00; Al 0.00 0.00 -3.03; Al -3.03 0.00 0.00; Al 3.03 0.00 0.00; Al 0.00 3.03 0.00; Al 0.00 0.00 3.03"}}}, "compared": {"Au-rich": {"lowest of these sites": {"r²SCAN": "Al site", "PBEsol": "Al site", "RPBE": "Al site", "optB86b-vdW": "Al site"}, "each route's highest saddle over the guest on its lowest site, eV": {"by Al vacancies": {"r²SCAN": 2.31, "PBEsol": 2.21, "RPBE": 1.68, "optB86b-vdW": 1.94}}}, "Al-rich": {"lowest of these sites": {"r²SCAN": "Au site", "PBEsol": "Au site", "RPBE": "Au site", "optB86b-vdW": "Au site"}, "each route's highest saddle over the guest on its lowest site, eV": {"by Al vacancies": {"r²SCAN": 4.04, "PBEsol": 3.57, "RPBE": 2.99, "optB86b-vdW": 3.39}}}}, "run_times": ["r²SCAN relaxation of the perfect supercell, in our DFT code (96 atoms): 43 s on 16 vCPUs (AMD EPYC).", "r²SCAN single points at the full cutoff, on the fine mesh with a search for lower electronic states, and on the coarse mesh, in our DFT code, 3 runs (96 atoms): 25 to 28 s each on one H100.", "single points in PBEsol, RPBE, optB86b-vdW, in our DFT code, 3 runs (96 atoms): 10 to 13 s each on one H100.", "relaxations of a reference crystal or molecule in each functional, in our DFT code, 8 runs (1 to 8 atoms): 5 to 14 s each on 8 vCPUs (AMD EPYC, Intel Xeon).", "a search for single sites' forms with the learned potential PET-MAD-S 1.6, which only proposes structures, 2 runs (96 atoms): 69 to 74 s each on 4 vCPUs (Intel Xeon).", "r²SCAN relaxations of one site, in our DFT code, 2 runs (96 atoms): 45 to 62 s each on 8 vCPUs (AMD EPYC 9755)."]}